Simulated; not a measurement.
{"formula": "TlLu(CO3)2", "space_group": "C2/c", "property": "refractive index and optical absorption", "method": {"name": "r²SCAN with spin–orbit coupling, by independent particles, with the shift that would give HSE06's gap without the coupling, and without excitons, local fields or phonons", "program": "dft", "known_error": "In our tests it missed 15 measured gaps of compounds of Tl, Pb or Bi by 0.4 eV on average, mostly too low, and eight refractive indices were 4% too high."}, "notes": ["Each transition is smeared by 0.1 eV, which limits how well an onset is placed.", "Local fields, which are strong in a molecule or a molecular ion, would lower the index most along its bonds, and can halve the birefringence, though they hardly changed a carbonate's.", "r²SCAN puts lutetium's filled 4f level too high, so it may form the valence top here or mix into it, where a real crystal's doesn't.", "The remaining notes are on the crystal's structure and ground state.", "The gap in r²SCAN is typically 20 to 30% too narrow, by our tests.", "With spin–orbit coupling a gap in r²SCAN is usually too narrow, so it needn't be nearer the real one than the gap without."], "structure": {"cell": {"a": 8.698, "b": 9.857, "c": 6.881, "beta": 108.09}, "sites": [["Tl", "4e", 0, 0.1018, 0.25], ["Lu", "4e", 0, 0.6622, 0.25], ["C", "8f", 0.2081, 0.3874, 0.2247], ["O", "8f", 0.094, 0.3302, 0.0827], ["O", "8f", 0.1594, 0.1769, 0.6918], ["O", "8f", 0.1907, 0.4925, 0.7845]], "relaxed_in": "r²SCAN", "starting_structure": "a guess, made by putting other elements into another crystal's structure, and relaxing or resizing it with learned potentials"}, "values": {"refractive_index_at_long_wavelengths": 1.79, "electronic_permittivity": 3.21, "refractive_index_at_589_nm": 1.82, "refractive_index_at_589_nm_by_polarisation": {"at 28° from c": 1.73, "along b": 1.86, "at 46° from a": 1.88}, "birefringence_at_long_wavelengths": 0.142, "birefringence_at_589_nm": 0.15, "abbe_number": 39, "onset_of_direct_absorption_at_1_per_μm_eV": 5.65, "onset_above_band_gap_eV": 0.17, "onset_of_direct_absorption_at_10_per_μm_eV": 5.75, "direct_absorption_at_589_nm_per_μm": 0, "efficiency_of_an_ideal_solar_cell_0.5_μm_thick_by_direct_absorption_percent": 0.0}, "ground_state": {"method": "r²SCAN", "program": "dft", "energy_above_hull_meV_per_atom": 0, "magnetic_order": "none"}, "notes_on_the_results": {"notes": ["Every transition is moved up by 1.02 eV, which without the coupling would make the least direct gap 5.99 eV, as in HSE06. The coupling narrows r²SCAN's least direct gap by 0.34 eV, to 4.63 eV, which the shift makes 5.65 eV. It narrows r²SCAN's band gap by 0.30 eV, and the same change turns the 5.78 eV in HSE06 into 5.48 eV.", "All polarisations reach 1 per μm together, at 5.65 eV.", "Up to 13 eV, the mean ε₂, smoothed by 0.1 eV, has peaks of 2.3 at 6.3 eV and 4.7 at 8.4 eV.", "Without the coupling, by the same functional and shift, absorption would reach 1 per μm at 5.99 eV, which is 0.21 eV above its band gap of 5.78 eV; the spread between polarisations would be 0.09 eV; the index at 589 nm would be 1.81; the Abbe number would be 41.0; a film's efficiency would be 0.0%."]}, "run_times": {"this_property": ["r²SCAN single point (20 atoms, 45 k-points): 10 s on 4 vCPUs (AMD EPYC).", "r²SCAN single point (20 atoms, 144 k-points): 9 s on 16 vCPUs (Intel Xeon).", "HSE06 single point with band energies (20 atoms, 18 k-points, bands at 7 k-points): 22 s on 16 vCPUs (Intel Xeon).", "r²SCAN+SOC single point with band energies (20 atoms, 45 k-points, with a search for the band edges over many further k-points): 20 s on 16 vCPUs (AMD EPYC).", "r²SCAN+SOC single point with independent-particle optics (20 atoms, 45 k-points, 1,215-point k-mesh for the optics, 306 bands): 11 min on 16 vCPUs (AMD EPYC).", "r²SCAN single point with independent-particle optics (20 atoms, 45 k-points, 1,215-point k-mesh for the optics, 153 bands): 47 s on 16 vCPUs (AMD EPYC).", "r²SCAN single point with independent-particle optics (20 atoms, 64 k-points, 153 bands, k·p interpolation between the k-points): 89 s on 4 vCPUs (AMD EPYC).", "Together these used 3.4 vCPU-hours."]}}